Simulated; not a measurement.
{"formula": "HgNpSnBr6", "space_group": "P312", "property": "relaxed structure and formation energy", "method": {"name": "r²SCAN+rVV10", "program": "dft", "known_error": "On compounds of Pa to Cm in our tests, with or without rVV10, it missed over 50 measured formation enthalpies by 0.07 to 0.08 eV per atom and 147 volumes by 2.2% on average."}, "notes": ["The values with spin–orbit coupling rest on a further run, with no atom moved and the spins started along c. All the others leave it out. With Pa to Cm we haven't tested the coupling's effect on the formation energy against measurement, and it can differ much between functionals and between programs.", "The hull is built from a list of measured and predicted phases of these elements, in the same method. Most of those were relaxed by a learned potential and then loosely by DFT, which in a few left the potential's cell as it was.", "In our tests the cohesive energies of Th to Cm missed by up to 1 eV per atom.", "Our list of phases has no other structure of this formula, so none was compared.", "A partly filled 5f shell has several states in r²SCAN, and a calculation can end in one that is up to 0.1 eV per atom above the lowest, with another gap and another ranking of the magnetic orders.", "The moments on neptunium are the spins alone, without the orbital moment, which opposes the spin and is usually as large or larger. The real moments on neptunium, and their order, may be quite different, or they may vanish.", "Neptunium has no stable isotope, so this crystal is radioactive.", "r²SCAN+rVV10 can choose the wrong magnetic order, or give one to a crystal that really has none."], "caution": "Some of these results are doubtful; see the notes after them.", "structure": {"cell": {"a": 7.531, "c": 7.118}, "sites": [["Hg", "1a", 0, 0, 0], ["Np", "1d", "1/3", "2/3", 0.5], ["Sn", "1f", "2/3", "1/3", 0.5], ["Br", "6l", 0.0182, 0.3822, 0.274]], "relaxed_in": "r²SCAN+rVV10", "before_relaxation": {"source": "a calculated one from the Alexandria database", "space_group": "P312", "cell": {"a": 7.534, "c": 8.701}, "sites": [["Hg", "1a", 0, 0, 0], ["Np", "1d", "1/3", "2/3", 0.5], ["Sn", "1f", "2/3", "1/3", 0.5], ["Br", "6l", 0.02, 0.3736, 0.3167]]}}, "values": {"formation_energy_eV_per_atom": -1.102, "energy_above_hull_meV_per_atom": 152, "cohesive_energy_eV_per_atom": 3.1, "band_gap_eV": 0.4, "gap_is_direct": false, "least_direct_gap_eV": 0.46, "density_g_per_cm3": 4.92, "volume_Å3_per_atom": 38.84, "magnetic_order": "ferromagnetic", "kind_of_order_is_decided_in_this_method": false, "net_moment_μB_per_formula_unit": 3.0, "formation_energy_with_spin_orbit_eV_per_atom": -1.084, "band_gap_with_spin_orbit_eV": 0.34, "dimensions_of_bonding": 3, "is_polar": false, "nearest_neighbours_Å": {"Np–Br": 2.78, "Sn–Br": 2.96, "Hg–Br": 3.42}, "neighbours": {"Hg": "6 Br at 3.42 Å [HgBr₆ octahedron]", "Np": "6 Br at 2.78 Å [NpBr₆ octahedron, angles 85 to 96°]", "Sn": "6 Br at 2.96 Å [SnBr₆ octahedron, angles 78 to 96°]", "Br": "1 Np at 2.78 Å, 1 Sn at 2.96 Å and 1 Hg at 3.42 Å"}, "lowest_mixture_of_other_formulas": [{"formula": "NpBr3", "space_group": "P6_3/m", "share_of_atoms": 0.444, "formation_energy_eV_per_atom": -1.952, "structure_is_from": "the Materials Project"}, {"formula": "SnBr2", "space_group": "Pnma", "share_of_atoms": 0.333, "formation_energy_eV_per_atom": -0.832, "structure_is_from": "the Materials Project"}, {"formula": "HgBr", "space_group": "I4/mmm", "share_of_atoms": 0.222, "formation_energy_eV_per_atom": -0.492, "structure_is_from": "the Materials Project"}], "energy_above_that_mixture_meV_per_atom": 152}, "notes_on_the_results": {"notes": ["DFT reaches this structure both by itself and after a learned potential has taken the relaxation's first steps. No distortion of lower symmetry was looked for, except any that an order of spins or orbitals brings, so the crystal may be unstable against one.", "The crystal's relaxation moved far from the starting structure.", "Through its 6 Br, Hg shares corners with 6 Np and 6 Sn. Through its 6 Br, Np shares edges with 3 Sn, and corners with 6 Hg. Through its 6 Br, Sn shares edges with 3 Np, and corners with 6 Hg.", "The crystal's strongest bonds, judged by their lengths, formed layers before its relaxation, and now form a three-dimensional network. A bond that joins them, Hg–Br, has shortened from 3.89 to 3.42 Å.", "The formation energy is relative to solid Hg, α-Np, grey Sn and solid Br₂.", "The magnetic order is undecided, since the lowest states are too close to rank with confidence.", "The gap depends on the order: in r²SCAN+rVV10 and on the same k-points, another state, with opposed spins and no net moment, has a gap that is 0.10 eV wider.", "The band gap is indirect, from Γ to L. Both edges of the gap belong to the majority spin. The least direct gap within one spin lies at Γ. r²SCAN puts the filled 5f levels of neptunium too high and the empty ones too low, so the real gap may be much wider than r²SCAN's, as it was by 1.5 to 2 eV in our tests of three dioxides.", "Spin–orbit coupling changes the gap by at most a third, and on average narrows the direct gaps by under a third of the least one, so the bands are taken not to be inverted by it."]}, "run_times": {"relaxation_and_ground_state": ["The learned potential PET-OMat, first guess at the structure, which DFT may not use (9 atoms): 7 s on 4 vCPUs (Intel Xeon).", "r²SCAN+rVV10 single point, 4 runs (9 atoms, spin-polarised): from 53 s (4×4×4 k-mesh, light settings) to 94 s (3×3×3 k-mesh) on 4 vCPUs (Intel Xeon), summing to 4.9 min.", "r²SCAN+rVV10 single point, 9 runs (spin-polarised): from 27 s (18 atoms, 32 k-points, light settings) to 2.2 min (36 atoms, 16 k-points, light settings) on 16 vCPUs, summing to 7.9 min.", "r²SCAN+rVV10 relaxation, 7 runs (spin-polarised): from 45 s (9 atoms, 36 k-points, 3 steps) to 4.1 min (9 atoms, 3×3×3 k-mesh, 19 steps) on 16 vCPUs (Intel Xeon), summing to 13 min.", "r²SCAN+rVV10 single point with band energies, 3 runs (9 atoms, spin-polarised): from 22 s (4×4×4 k-mesh, bands at 13 k-points) to 84 s (150 k-points, bands at 68 k-points) on 16 vCPUs, summing to 2.9 min.", "r²SCAN+rVV10+SOC single point with band energies, 2 runs (9 atoms, 4×4×4 k-mesh): 72 s (bands at 13 k-points) and 5.2 min (with a search for the band edges over many further k-points) on 16 vCPUs.", "Together these used 8.4 vCPU-hours."]}}